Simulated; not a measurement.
{"formula": "NbN", "space_group": "P-6m2", "property": "vacancy", "of": {"defect": "Nb vacancy", "charge": 0}, "method": {"name": "r²SCAN supercell, relaxed in a fixed cell", "program": "dft", "known_error": "In 25 pure metals the vacancy's energy was 0.3 eV from the measured one on average and up to 1.1 eV off; no alloy or metallic compound was checked, and of magnetic compounds only two oxides, whose O vacancies were 0.3 and 0.9 eV too high."}, "notes": ["It is in a supercell of 64 atoms that repeats every 9.7 Å.", "In the compound the chemical potential of Nb is at most its element's, and wherever it is lower, the vacancy costs less by as much.", "The remaining notes are on the crystal's structure and ground state.", "A real form can lie above another if it is made at high pressure or temperature. DFT can also misrank two forms, as r²SCAN puts rutile above anatase, and hcp Co above bcc."], "values": {"formation_energy_with_its_atom_put_in_its_element_eV": 3.74, "the_same_with_no_atom_moved_eV": 5.03, "element_as": "bcc Nb (space group Im-3m)", "change_of_net_moment_muB": 0.0}, "structure": {"cell": {"a": 2.953, "c": 2.877}, "sites": [["Nb", "1a", 0, 0, 0], ["N", "1d", "1/3", "2/3", 0.5]], "relaxed_in": "r²SCAN", "starting_structure": "a calculated one from the Materials Project"}, "ground_state": {"method": "r²SCAN", "program": "dft", "energy_above_hull_meV_per_atom": 6, "magnetic_order": "none"}, "notes_on_the_results": {"notes": ["Relaxing moves the nearest atoms: 6 N by 0.11 Å outwards on average.", "A learned potential (PET-OMat) gave DFT its first guess, and found no other low minimum by pushing the atoms around this vacancy.", "The remaining notes are on the crystal's structure and ground state.", "The crystal lies 6 meV per atom above another structure of this formula, one built by analogy with a form of TaN, in space group P-62m."]}, "run_times": {"this_property": ["The learned potential PET-OMat, relaxations of a supercell with a vacancy (63 atoms, 1 defect position): 27 s on 16 vCPUs (Intel Xeon).", "r²SCAN relaxation in a fixed cell, 2 runs (3×3×3 k-mesh): 39 s (64 atoms, 4 steps) and 42 s (63 atoms, 5 steps) on 16 vCPUs (AMD EPYC).", "r²SCAN single point, 4 runs (63 atoms): from 36 s (3×3×3 k-mesh) to 1.9 min (6×6×6 k-mesh) on 16 vCPUs, summing to 5.0 min.", "r²SCAN single point, 2 runs (2 atoms): 5 s (864 k-points) and 14 s (6,912 k-points) on 4 vCPUs (AMD EPYC).", "Together these used 1.8 vCPU-hours.", "Its runs, timed or not, include those on the perfect crystal, but not any shared ones behind its element's energy."]}}